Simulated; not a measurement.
{"formula": "FeSi", "space_group": "P2_13", "property": "the optical frequencies, with the atoms that move in each", "method": {"name": "lattice dynamics at Γ, starting from the crystal as relaxed in HSE06", "program": "Our DFT code for the ground state", "in_general": "The harmonic frequencies at the zone centre of the primitive cell are calculated in the ground state's own method and magnetic order, for a metal or an insulator. They leave out the longitudinal shift, anharmonicity and the rest of the zone, so they can't show that a crystal is stable. Against 15 or more crystals' measurements, r²SCAN's and HSE06's highest frequency was typically 2 or 3% off, more if soft. Our DFT code gives the force constants, or VASP the forces on displaced atoms, from which our own scripts take them. The scripts impose the crystal's symmetry and the acoustic sum rule, and find the modes."}, "structure": {"cell": {"a": 4.502}, "sites": [["Fe", "4a", 0.1115, 0.1115, 0.1115], ["Si", "4a", 0.4037, 0.4037, 0.4037]], "relaxed_in": "HSE06", "starting_structure": "a calculated one from the Materials Project"}, "values": {"lowest_optical_vibration_at_Γ_in_cm⁻¹": null, "highest_vibration_at_Γ_without_the_longitudinal_shift_in_cm⁻¹": null}, "notes_on_the_results": {"notes": ["Optical vibrations: no result. Its electrons found their state only from a start with a U, so the response's own runs could settle in another."]}}